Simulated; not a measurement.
{"formula": "Sr2CeF8", "space_group": "I-42m", "property": "relaxed structure and formation energy", "method": {"name": "r²SCAN", "program": "dft", "known_error": "On oxides and halides in our tests, it missed measured formation enthalpies by 0.07 eV per atom and volumes by 1% on average. Its competing phases and elements may have used any of our builds. Put on one zero, their energies agreed within 0.13 meV per atom in nine of ten, but about one magnetic run in fifty ended in another state."}, "notes": ["A learned potential took the relaxation's first steps, and DFT finished it. No distortion of lower symmetry was looked for, except any that an order of spins or orbitals brings, so the crystal may be unstable against one.", "The hull is built from a list of measured and predicted phases of these elements, in the same method. Most of those were relaxed by a learned potential and then loosely by DFT, which in a few left the potential's cell as it was.", "A label such as F1 counts that element's sites, in the structure's order.", "The formation energy is relative to fcc Sr (ferromagnetic in r²SCAN, unlike the real metal; the moments lower that metal by about 8 meV per Sr atom), fcc Ce and F₂ molecules.", "Our list of phases has no other structure of this formula, so none was compared.", "The gap of a halide in r²SCAN is typically 25 to 35% too narrow, by our tests."], "values": {"formation_energy_eV_per_atom": -4.093, "energy_above_hull_meV_per_atom": 64, "cohesive_energy_eV_per_atom": 5.42, "band_gap_eV": 3.13, "gap_is_direct": true, "least_direct_gap_eV": 3.13, "density_g_per_cm3": 4.19, "volume_Å3_per_atom": 16.85, "magnetic_order": "none", "dimensions_of_bonding": 3, "is_polar": false, "nearest_neighbours_Å": {"Ce–F": 2.16, "Sr–F": 2.35}, "neighbours": {"Sr": "6 F (2 at 2.35, 2 at 2.43 and 2 at 2.53 Å) [SrF₆ octahedron, angles 70 to 104°; 2 more F at 3.25 Å]", "Ce": "8 F (4 at 2.16 and 4 at 2.42 Å) [CeF₈ triangular dodecahedron]", "F1": "1 Ce at 2.42 Å and 2 Sr at 2.43 and 2.53 Å", "F2": "1 Ce at 2.16 Å and 1 Sr at 2.35 Å"}, "shortest_distances_of_other_pairs_Å": {"Sr–Ce": 3.95}, "lowest_mixture_of_other_formulas": [{"formula": "Sr5Ce3F22", "space_group": "P2_12_12", "share_of_atoms": 0.909, "formation_energy_eV_per_atom": -4.149, "structure_is_by_analogy": true}, {"formula": "SrF2", "space_group": "Fm-3m", "share_of_atoms": 0.091, "formation_energy_eV_per_atom": -4.24, "structure_is_from": "the Materials Project"}], "energy_above_that_mixture_meV_per_atom": 64}, "structure": {"cell": {"a": 5.554, "c": 12.02}, "sites": [["Sr", "4e", 0, 0, 0.3289], ["Ce", "2a", 0, 0, 0], ["F", "8i", 0.1782, 0.1782, 0.1639], ["F", "8i", 0.2359, 0.2359, 0.4491]], "relaxed_in": "r²SCAN", "before_relaxation": {"source": "a calculated one, made by putting other elements into a structure from the Materials Project or the Crystallography Open Database and relaxing it with the learned potential PET-OMat", "space_group": "I-42m", "cell": {"a": 5.602, "c": 12.182}, "sites": [["Sr", "4e", 0, 0, 0.327], ["Ce", "2a", 0, 0, 0], ["F", "8i", 0.1796, 0.1796, 0.1636], ["F", "8i", 0.238, 0.238, 0.4463]]}}, "notes_on_the_results": {"notes": ["Through its 6 F, Sr shares an edge with 1 Ce, and corners with 4 Sr (Sr–F–Sr 123°) and 4 Ce. Through its 8 F, Ce shares edges with 2 Sr, and corners with 8 Sr.", "No moments survive from a start with parallel spins.", "The band gap is direct, at a point near k = (0.24, 0.24, 0). The conduction bands are as low at Γ, to within 0.01 eV. Here k is in the reciprocal axes of the conventional cell."]}, "run_times": {"relaxation_and_ground_state": ["r²SCAN single point, 2 runs (11 atoms): 15 s (75 k-points, spin-polarised) and 16 s (200 k-points) on 4 vCPUs (Intel Xeon).", "r²SCAN relaxation (11 atoms, 75 k-points, 5 steps): 13 s on 4 vCPUs (Intel Xeon).", "r²SCAN single point with band energies, 2 runs (11 atoms, 75 k-points): 22 s (bands at 39 k-points) and 22 s (bands at 24 k-points) on 4 vCPUs (Intel Xeon).", "Together these used 5.9 vCPU-minutes."]}}